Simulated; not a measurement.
{"formula": "C14H28CoNa2O20", "space_group": "P-1", "property": "effective masses", "method": {"name": "r²SCAN+U+rVV10 without spin–orbit coupling or phonons, as the bare bands' conductivity masses, averaged over each edge's carriers at 300 K", "program": "The DFT code and BoltzTraP2 26.3.1"}, "notes": ["A carrier's mass is the harmonic mean over directions.", "The distance to the next band is the least at one k-point, among the states within 0.1 eV of the edge.", "A density-of-states mass is that of one band with both spins which would hold as many carriers.", "The moments are held in their order, which a real crystal may have lost at 300 K. Another order, even of nearly the same energy, can halve or double a heavy mass.", "Values are capped at 50 mₑ. A heavier mass is only rough, and the interpolation's noise can make it far too light.", "These masses can depend strongly on the U, and with the same U two codes differed by a quarter in one of our tests. Real carriers in such a crystal may hop as small polarons, which are left out.", "Coordinates of k are in the reciprocal axes of the conventional cell.", "The remaining notes are on the crystal's structure and ground state.", "In our tests on oxides, the gap in r²SCAN with a U missed measured ones by 0.5 eV on average, and was about as often too wide as too narrow.", "r²SCAN+U+rVV10 can choose the wrong magnetic order, or give one to a crystal that really has none."], "caution": "Some of these results are doubtful; see the notes after them.", "values": {"electron_mass_mₑ": 33, "electron_masses_by_direction_mₑ": {"at 14° from b": 20, "at 26° from a": 43, "at 7° from [10−1]": "over 50"}, "electron_mass_within_layers_mₑ": 36, "electron_density_of_states_mass_mₑ": 9.1, "effective_density_of_conduction_states_at_300_K_per_cm3": 6.9e+20, "conduction_bottom_at": "zone-boundary point k = (0.5, 0, 0)", "distance_to_the_next_conduction_band_of_its_spin_eV": 0.73, "distance_to_the_conduction_bottom_of_the_other_spin_eV": 0.02, "hole_mass_mₑ": 7.6, "hole_masses_by_direction_mₑ": {"at 8° from [01−1]": 3.8, "at 3° from a": 7.9, "at 20° from [1−1−1]": "over 50"}, "hole_mass_within_layers_mₑ": 5.1, "hole_density_of_states_mass_mₑ": 5.6, "effective_density_of_valence_states_at_300_K_per_cm3": 3.3e+20, "valence_top_at": "zone-boundary point k = (0, 0.5, 0)", "distance_to_the_next_valence_band_of_its_spin_eV": 0.1, "distance_to_the_valence_top_of_the_other_spin_eV": 0.04}, "structure": {"cell": {"a": 6.968, "b": 8.064, "c": 10.861, "alpha": 71.93, "beta": 75.85, "gamma": 78.42}, "sites": [["Na", "2i", 0.4343, 0.9205, 0.801], ["Co", "1a", 0, 0, 0], ["H", "2i", 0.0382, 0.8347, 0.8188], ["H", "2i", 0.0956, 0.7026, 0.9549], ["H", "2i", 0.1538, 0.1572, 0.3281], ["H", "2i", 0.1773, 0.9826, 0.293], ["H", "2i", 0.173, 0.157, 0.6782], ["H", "2i", 0.1708, 0.0175, 0.6129], ["H", "2i", 0.2397, 0.5991, 0.7218], ["H", "2i", 0.2736, 0.3861, 0.0628], ["H", "2i", 0.3129, 0.1346, 1.004], ["H", "2i", 0.3347, 0.9363, 0.08], ["H", "2i", 0.341, 0.2045, 0.4417], ["H", "2i", 0.3929, 0.7361, 0.4889], ["H", "2i", 0.3727, 0.3573, 0.3063], ["H", "2i", 0.4569, 0.3593, 0.949], ["C", "2i", 0.016, 0.625, 0.1892], ["C", "2i", 0.0338, 0.4819, 0.6702], ["C", "2i", 0.0455, 0.5381, 0.4329], ["C", "2i", 0.1829, 0.5849, 0.6417], ["C", "2i", 0.2105, 0.6317, 0.4082], ["C", "2i", 0.27, 0.661, 0.5107], ["C", "2i", 0.3408, 0.6862, 0.2746], ["O", "2i", 0.0057, 0.2091, 0.8263], ["O", "2i", 0.0601, 0.5516, 0.0984], ["O", "2i", 0.0758, 0.0803, 0.3116], ["O", "2i", 0.1178, 0.8168, 0.8872], ["O", "2i", 0.2611, 0.0916, 0.6188], ["O", "2i", 0.2891, 0.0184, 1.0009], ["O", "2i", 0.3695, 0.23, 0.3455], ["O", "2i", 0.3854, 0.8415, 0.2346], ["O", "2i", 0.3844, 0.3, 0.0369], ["O", "2i", 0.4038, 0.5723, 0.2119]], "relaxed_in": "r²SCAN+U+rVV10 (U = 2.3 eV on Co)", "starting_structure": "a measured one from the Crystallography Open Database"}, "ground_state": {"method": "r²SCAN+U+rVV10", "program": "dft", "energy_above_hull_meV_per_atom": 73, "magnetic_order": "ferromagnetic", "kind_of_order_is_decided_in_this_method": false}, "notes_on_the_results": {"notes": ["Electrons, whose edge lies at the zone-boundary point k = (0.5, 0, 0): 20.0 mₑ at 14° from b, 43.0 at 26° from a and 55 at 7° from [10−1], with a harmonic mean of 32.8. Within the layers the mass runs from 31.0 mₑ at 9° from [11−1] to 43.4 at 18° from [1−11], with a harmonic mean of 36.1. Their density-of-states mass, that of one band with both spins which would hold as many carriers as all their valleys do, is 9.13 mₑ. At the edge's own wavevector, the next band of its spin lies 0.86 eV higher. Among the states within 0.1 eV of the edge, that vertical distance falls to about 0.73 eV. The other spin's edge lies about 0.02 eV higher.", "Holes, whose edge lies at the zone-boundary point k = (0, 0.5, 0): 3.76 mₑ at 8° from [01−1], 7.92 at 3° from a and 410 at 20° from [1−1−1], with a harmonic mean of 7.60. Within the layers the mass runs from 3.76 mₑ at 8° from [01−1] to 7.92 at 3° from a, with a harmonic mean of 5.10. Their density-of-states mass, that of one band with both spins which would hold as many carriers as all their valleys do, is 5.56 mₑ. At the edge's own wavevector, the next band of its spin lies 0.47 eV lower. Among the states within 0.1 eV of the edge, that vertical distance falls to about 0.10 eV. The other spin's edge lies about 0.04 eV lower.", "The remaining notes are on the crystal's structure and ground state.", "The magnetic order is undecided, since the lowest states are too close to rank with confidence."], "on_the_method": {"known_error": "We have no test on magnets or on bands as narrow as its electrons' and holes', whose masses depend strongly on the functional and the U, and whose real carriers often hop as small polarons."}}, "run_times": {"this_property": ["r²SCAN+U+rVV10 single point with band energies, 5 runs (65 atoms, 72 k-points, spin-polarised): from 82 s (bands at 53 k-points) to 3.4 min (bands at 320 k-points) on 16 vCPUs (AMD EPYC), summing to 12 min.", "BoltzTraP2, band interpolation and Boltzmann transport (65 atoms, 8 bands, 378 irreducible k-points): 5 s on 4 vCPUs (AMD EPYC).", "Together these used 3.2 vCPU-hours."]}}